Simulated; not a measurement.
{"formula": "GeSe2", "space_group": "I-42d", "property": "a dopant's or impurity's charge states, levels and formation energy", "of": {"defect": "As on Ge's site"}, "series": ["Guests on Ge's site in GeSe2 (I-42d)", "As on Ge's site in different crystals"], "results": {"r²SCAN+rVV10": {"method": {"name": "r²SCAN+rVV10 supercell at one k-point, searched from several starting structures in PBEsol, corrected for its size, and set against HSE06's band edges, with the energies of the states that are stable or nearly so from a larger supercell of 96 atoms", "program": "VASP 6.6.1 for the supercells and the alignment of the band edges, and our DFT code for the host's permittivities, gap in HSE06 and competing phases, with our own scripts for the search, the relaxations and the size correction", "known_error": "As it's run here, 16 levels of single donors were 0.12 eV from measured ones on average, or 39% of their mean depth. It gave no value for 4 more, which may be the harder ones. The tests of the method as it's run here weren't blind: the calculation, and our rules for which values count, were refined after results on those cases had been seen, though nothing was fitted to them. With earlier builds and no larger supercell, a blind test missed our pass mark on 20 donors, whose depths were 0.15 eV from measured ones on average (75% of the mean depth). Formation energies were checked only for 8 interstitial 3d metals in Si, and were 0.43 eV (16%) from measured ones on average, and mostly too low.", "formation_energies": "They are VASP's, all shifted by under 0.01 eV, which is our DFT code's difference from it on single points at a charge of −1, each with its own elements. That is because VASP's PAW files here are lighter."}, "values": {"host_band_gap_in_HSE06_eV": 2.38, "stable_charges": [1, 0, -1], "transition_levels": [{"charges": "+1/0", "above_valence_band_eV": 1.03, "below_conduction_band_eV": 1.34}, {"charges": "0/-1", "above_valence_band_eV": 1.14, "below_conduction_band_eV": 1.24}], "formation_energy_with_fermi_level_at_valence_band_top_eV": {"+1": -0.07, "0": 0.97, "-1": 2.11}, "formation_energy_with_fermi_level_in_mid_gap_eV": 0.92, "growth_for_these_energies": {"favours_the_defect": "most", "chemical_potentials_from_elements_at_0_K_eV": {"As": -0.34, "Ge": -0.9}, "in_equilibrium_with": ["elemental Se", "solid As₂Se₃ from the Materials Project"]}, "unpaired_electrons": {"+1": 0, "0": 1, "-1": 0}, "capture_of_a_carrier": {"charge_before": 0, "captures": "electron", "zero_phonon_line_eV": 1.24, "relaxation_energy_eV": 0.45, "mean_phonon_energy_meV": 20, "huang_rhys_factor": 22.2, "classical_barrier_to_nonradiative_capture_eV": 0.34, "emission_peak_if_radiative_eV": 0.78, "emission_width_at_300_K_eV": 0.37}}, "bader_charges": {"method": "Bader's partition of r²SCAN+rVV10's density in our DFT code, on VASP's structures and spins, in units of e. They are usually much smaller than formal charges.", "by_the_cell's_charge": {"+1": {"guest": 0.61, "atom_that_it_replaces": 1.01, "nearest_neighbours": [{"element": "Se", "count": 4, "mean_charge": -0.3, "in_the_perfect_crystal": -0.5}]}, "0": {"guest": 0.59, "atom_that_it_replaces": 1.01, "nearest_neighbours": [{"element": "Se", "count": 4, "mean_charge": -0.39, "in_the_perfect_crystal": -0.5}]}, "−1": {"guest": 0.58, "atom_that_it_replaces": 1.01, "nearest_neighbours": [{"element": "Se", "count": 4, "mean_charge": -0.47, "in_the_perfect_crystal": -0.5}]}}}, "second_code": {"method": "Our DFT code repeated the stable states in r²SCAN+rVV10 as single points on VASP's structures and spins, with its own PAW files and its own energies of the elements. It then searched each for a lower electronic state, with the spin free and the atoms held. The structures, the band edges, any change in a larger supercell and any hydrogen-like estimate are taken from the first calculation, so those aren't checked.", "levels_above_valence_band": {"(+1/0)": {"VASP_eV": 1.03, "dft_eV": 1.04, "difference_as_percent_of_the_gap": 0.2}, "(0/−1)": {"VASP_eV": 1.14, "dft_eV": 1.14, "difference_as_percent_of_the_gap": -0.1}}, "formation_energy_from_the_elements_in_mid_gap": {"VASP_eV": 1.48, "dft_eV": 1.48, "difference_as_percent": 0.3}, "search_by_charge": {"+1": "It found no state more than 0.05 eV lower.", "0": "It found no state more than 0.05 eV lower.", "−1": "It found no state more than 0.05 eV lower."}}, "g0w0": {"method": "Our DFT code ran G₀W₀ from r²SCAN, without spin–orbit coupling, on the host's own cell, with a k-mesh of 4×4×4, and on the defect's closed shells, with the supercell's 48 sites and one k-point. A closed shell's quasiparticle gives the level with the atoms held, and our own code corrects that for the cell's size, taking its charge as a point. VASP's energy of the relaxation that follows is added where an electron leaves, and subtracted where one arrives. A level that takes several electrons at once is the mean of its steps. These levels weren't converged in the cell's size or checked against measurements, and a d or f level can depend strongly on the functional from which G₀W₀ starts.", "host's_gap_eV": 2.7, "levels": {"(+1/0)": {"r²SCAN+rVV10's_level_as_percent_of_HSE06's_gap": 44, "G₀W₀'s_level_above_its_valence_band_eV": 1.24, "as_percent_of_its_gap": 46, "steps": [{"from_charge": 1, "to_charge": 0, "G₀W₀'s_level_with_the_atoms_held_eV": 1.7, "r²SCAN+rVV10's_relaxation_energy_eV": 0.45, "change_in_a_larger_supercell_eV": -0.01}]}, "(0/−1)": {"r²SCAN+rVV10's_level_as_percent_of_HSE06's_gap": 48, "G₀W₀'s_level_above_its_valence_band_eV": 1.33, "as_percent_of_its_gap": 49, "steps": [{"from_charge": -1, "to_charge": 0, "G₀W₀'s_level_with_the_atoms_held_eV": 0.92, "r²SCAN+rVV10's_relaxation_energy_eV": 0.45, "change_in_a_larger_supercell_eV": -0.04}]}}}}, "HSE06": {"method": {"name": "HSE06 supercell at one k-point, with the atoms relaxed from where r²SCAN+rVV10 left them after a search in PBEsol, and corrected for its size, with r²SCAN+rVV10's changes of energy in a larger supercell of 96 atoms", "program": "Our DFT code, after the semilocal runs in VASP 6.6.1, with our own scripts for the search, the relaxations and the size correction", "known_error": "As it's run here, 19 levels of single donors were 0.10 eV from measured ones on average, or 32% of their mean depth. It gave no value for 1 more, which may be the harder ones. The tests of the method as it's run here weren't blind: the calculation, and our rules for which values count, were refined after results on those cases had been seen, though nothing was fitted to them. With an earlier build of VASP, no larger supercell and the atoms held, a blind test missed our pass mark on 20 donors, whose depths were 0.13 eV from measured ones on average (59% of the mean depth)."}, "values": {"host_band_gap_eV": 2.45, "stable_charges": [1, 0, -1], "transition_levels": [{"charges": "+1/0", "above_valence_band_eV": 1.19, "below_conduction_band_eV": 1.25}, {"charges": "0/-1", "above_valence_band_eV": 1.24, "below_conduction_band_eV": 1.21}], "capture_of_a_carrier": {"charge_before": -1, "captures": "hole", "zero_phonon_line_eV": 1.24, "relaxation_energy_eV": 0.47, "mean_phonon_energy_meV": 18, "huang_rhys_factor": 25.7, "classical_barrier_to_nonradiative_capture_eV": 0.32, "emission_peak_if_radiative_eV": 0.77, "emission_width_at_300_K_eV": 0.37}}}, "DD-RSH-CAM": {"method": {"name": "DD-RSH-CAM supercell at one k-point, with the atoms relaxed from where r²SCAN+rVV10 left them after a search in PBEsol, and corrected for its size, with r²SCAN+rVV10's changes of energy in a larger supercell of 96 atoms", "program": "Our DFT code, after the semilocal runs in VASP 6.6.1, with our own scripts for the search, the relaxations and the size correction", "known_error": "As it's run here, 20 levels of single donors were 0.15 eV from measured ones on average, or 50% of their mean depth, and mostly too deep. The tests of the method as it's run here weren't blind: the calculation, and our rules for which values count, were refined after results on those cases had been seen, though nothing was fitted to them. With an earlier build of VASP, no larger supercell and the atoms held, a blind test missed our pass mark on 17 donors, whose depths were 0.19 eV from measured ones on average (79% of the mean depth)."}, "values": {"host_band_gap_eV": 2.85, "stable_charges": [1, 0, -1], "transition_levels": [{"charges": "+1/0", "above_valence_band_eV": 1.44, "below_conduction_band_eV": 1.41}, {"charges": "0/-1", "above_valence_band_eV": 1.47, "below_conduction_band_eV": 1.38}], "capture_of_a_carrier": {"charge_before": 0, "captures": "hole", "zero_phonon_line_eV": 1.44, "relaxation_energy_eV": 0.67, "mean_phonon_energy_meV": 18, "huang_rhys_factor": 36.9, "classical_barrier_to_nonradiative_capture_eV": 0.22, "emission_peak_if_radiative_eV": 0.77, "emission_width_at_300_K_eV": 0.45}}}}, "agreement": "The functionals r²SCAN+rVV10, HSE06 and DD-RSH-CAM agree that this defect can turn positive (a donor level) or negative (an acceptor level), and that it is stable at a charge of +1, 0 and −1. A level counts here however deep it is, and needn't dope the crystal. Of the levels that can be compared, (+1/0) differs most: r²SCAN+rVV10, HSE06 and DD-RSH-CAM put it 43%, 49% and 51% of the way up their gaps, and differ by 8% of the gap. These results aren't independent: the hybrids start from r²SCAN+rVV10's structures and spins, or from each other's, and try no other charge, and r²SCAN+rVV10 takes HSE06's band edges.", "formation_energy_from_the_elements_in_mid_gap": {"about": "The guest comes from its element at 0 K, and any atom that it replaces returns to its own, so no compound limits their chemical potentials. The Fermi level is in the middle of HSE06's gap, and each method has its own lowest charge there. The elements have r²SCAN's structures and magnetic orders in each method, but for weak moments and moves worth under 0.05 eV, and any change that r²SCAN found in a larger supercell is added in each. Unless it's noted otherwise, the r²SCAN and rev-vdW-DF2 values are VASP's, shifted by our DFT code's difference from it on single points in r²SCAN. The HSE06 value comes from the same code and supercells as its levels, with no dispersion forces. The rev-vdW-DF2 value comes from single points in VASP on r²SCAN's structures and spins, at each charge within 0.5 eV of the lowest in r²SCAN. HSE06's and rev-vdW-DF2's formation energies haven't been checked against measurements. The charge in mid-gap is −1 in r²SCAN+rVV10, 0 in HSE06, −1 in rev-vdW-DF2.", "r²SCAN+rVV10": {"program": "VASP, shifted towards our DFT code", "charge": -1, "energy_eV": 1.48}, "HSE06": {"program": "our DFT code", "charge": 0, "energy_eV": 1.66, "by_charge_with_fermi_level_at_valence_band_top_eV": {"+1": 0.47, "0": 1.66, "−1": 2.9}}, "rev-vdW-DF2": {"program": "VASP, shifted towards our DFT code", "charge": -1, "energy_eV": 1.1}, "agreement": {"on_the_sign": "they agree", "spread_eV": 0.56, "spread_as_percent_of_the_mean_size": 40}}, "explaining_quantities": {"about": "These are for the first supercell, and the charges that came out stable, except those whose energy is only an estimate. Each functional relaxes from the last one's structure, and stops once it's predicted to gain under 8 meV more (16 in r²SCAN, after its first step), so distances may be a few hundredths of an Å off its own minimum, or still the last one's. One k-point can split bonds that should be equal, by as much as 6% for a soft centre in a narrow gap, and so a splitting of that size doesn't show a real distortion. A guest's move off its site may be false too. Orbitals are Kohn–Sham ones at the supercell's one k-point, which misses the band edges, and count from that functional's own valence-band top with no correction for the cell's charge, so they aren't transition levels. The nearest atoms needn't all be bonded.", "host_band_edges_on_r²SCAN+rVV10's_structure_with_the_mean_potentials_aligned": {"r²SCAN+rVV10": {"valence_band_top_eV": 0.0, "conduction_band_bottom_eV": 1.8}, "HSE06": {"valence_band_top_eV": -0.28, "conduction_band_bottom_eV": 2.09}}, "host_static_permittivity_in_r²SCAN_principal_values": [9.4, 9.4, 10.5], "r²SCAN+rVV10": {"moments_and_shares": "within VASP's atomic spheres", "nearest_atoms_of_the_replaced_atom_Å": {"Se": [2.37, 2.37, 2.37, 2.37]}, "by_charge": {"+1": {"no_atom_moved_in_this_functional": true, "nearest_atoms_Å": {"Se": [2.36, 2.36, 2.36, 2.37]}, "guest_off_its_site_Å": 0.01, "largest_move_of_a_host_atom_Å": 0.07, "the_cell's_moment_μB": 0, "highest_filled_orbital": {"eV": -0.18, "percent_on_the_guest": 0}, "lowest_empty_orbital": {"eV": 1.17, "percent_on_the_guest": 20}}, "0": {"nearest_atoms_Å": {"Se": [2.42, 2.42, 2.53, 2.53]}, "guest_off_its_site_Å": 0.2, "largest_move_of_a_host_atom_Å": 0.35, "the_cell's_moment_μB": 1, "moment_on_the_guest_μB": 0.09, "highest_filled_orbital": {"eV": 0.48, "percent_on_the_guest": 17}, "lowest_empty_orbital": {"eV": 1.06, "percent_on_the_guest": 17}}, "-1": {"nearest_atoms_Å": {"Se": [2.45, 2.46, 2.64, 2.69]}, "guest_off_its_site_Å": 0.46, "largest_move_of_a_host_atom_Å": 0.63, "the_cell's_moment_μB": 0, "highest_filled_orbital": {"eV": 0.45, "percent_on_the_guest": 12}, "lowest_empty_orbital": {"eV": 2.03, "percent_on_the_guest": 4}}}}, "HSE06": {"moments_and_shares": "Hirshfeld's and Voronoi's, in our DFT code", "nearest_atoms_of_the_replaced_atom_Å": {"Se": [2.36, 2.36, 2.36, 2.36]}, "by_charge": {"+1": {"nearest_atoms_Å": {"Se": [2.34, 2.35, 2.35, 2.35]}, "guest_off_its_site_Å": 0.01, "largest_move_of_a_host_atom_Å": 0.06, "the_cell's_moment_μB": 0, "highest_filled_orbital": {"eV": -0.21, "percent_on_the_guest": 0}, "lowest_empty_orbital": {"eV": 1.84, "percent_on_the_guest": 15}}, "0": {"nearest_atoms_Å": {"Se": [2.4, 2.41, 2.51, 2.51]}, "guest_off_its_site_Å": 0.18, "largest_move_of_a_host_atom_Å": 0.32, "the_cell's_moment_μB": 1, "moment_on_the_guest_μB": 0.11, "highest_filled_orbital": {"eV": 0.7, "percent_on_the_guest": 15}, "lowest_empty_orbital": {"eV": 1.69, "percent_on_the_guest": 14}}, "-1": {"nearest_atoms_Å": {"Se": [2.43, 2.44, 2.63, 2.67]}, "guest_off_its_site_Å": 0.46, "largest_move_of_a_host_atom_Å": 0.62, "the_cell's_moment_μB": 0, "highest_filled_orbital": {"eV": 0.62, "percent_on_the_guest": 12}, "lowest_empty_orbital": {"eV": 2.7, "percent_on_the_guest": 4}}}}, "DD-RSH-CAM": {"moments_and_shares": "Hirshfeld's and Voronoi's, in our DFT code", "nearest_atoms_of_the_replaced_atom_Å": {"Se": [2.36, 2.36, 2.36, 2.36]}, "by_charge": {"+1": {"nearest_atoms_Å": {"Se": [2.33, 2.33, 2.34, 2.34]}, "guest_off_its_site_Å": 0.01, "largest_move_of_a_host_atom_Å": 0.06, "the_cell's_moment_μB": 0, "highest_filled_orbital": {"eV": -0.22, "percent_on_the_guest": 0}, "lowest_empty_orbital": {"eV": 2.29, "percent_on_the_guest": 15}}, "0": {"nearest_atoms_Å": {"Se": [2.39, 2.4, 2.5, 2.5]}, "guest_off_its_site_Å": 0.18, "largest_move_of_a_host_atom_Å": 0.32, "the_cell's_moment_μB": 1, "moment_on_the_guest_μB": 0.12, "highest_filled_orbital": {"eV": 0.76, "percent_on_the_guest": 16}, "lowest_empty_orbital": {"eV": 2.1, "percent_on_the_guest": 14}}, "-1": {"nearest_atoms_Å": {"Se": [2.43, 2.44, 2.62, 2.66]}, "guest_off_its_site_Å": 0.47, "largest_move_of_a_host_atom_Å": 0.62, "the_cell's_moment_μB": 0, "highest_filled_orbital": {"eV": 0.68, "percent_on_the_guest": 13}, "lowest_empty_orbital": {"eV": 3.12, "percent_on_the_guest": 5}}}}}, "structure": {"host": {"relaxed_in": "r²SCAN+rVV10", "relaxed_by": "our DFT code", "cell": {"a": 5.793, "c": 9.642}, "sites": [["Ge", "4a", 0, 0, 0], ["Se", "8d", 0.2477, 0.25, 0.125]], "starting_structure": "a calculated one from the Materials Project"}, "defect_in_r²SCAN+rVV10": {"supercell_vectors_Å": [[-11.586, 0.0, 0.0], [0.0, -11.586, 0.0], [-5.793, -5.793, 9.642]], "the_16_nearest_atoms_from_the_guest_by_charge_Å": {"+1": [["Se", 1.42, -1.43, -1.22], ["Se", -1.41, -1.44, 1.23], ["Se", 1.43, 1.42, 1.23], ["Se", -1.43, 1.43, -1.23], ["Ge", 2.92, 0.03, -2.43], ["Ge", -0.04, 2.91, 2.44], ["Ge", -2.92, -0.04, -2.43], ["Ge", 0.05, -2.92, 2.45], ["Se", -1.45, -1.44, -3.65], ["Se", 1.46, 1.43, -3.65], ["Se", -1.45, 1.44, 3.65], ["Se", 1.44, -1.44, 3.67], ["Se", -4.33, -1.46, -1.17], ["Se", 4.34, 1.45, -1.19], ["Se", -1.46, 4.34, 1.19], ["Se", 1.45, 4.35, -1.19]], "0": [["Se", -1.42, 1.42, -1.34], ["Se", 1.4, -1.42, -1.37], ["Se", -1.61, -1.7, 0.95], ["Se", 1.56, 1.75, 0.92], ["Ge", -0.09, -2.97, 2.22], ["Ge", 0.04, 3.0, 2.21], ["Ge", 2.87, -0.01, -2.59], ["Ge", -2.9, 0.02, -2.57], ["Se", -1.39, 1.49, 3.36], ["Se", 1.35, -1.48, 3.39], ["Se", 1.42, 1.44, -3.77], ["Se", -1.47, -1.44, -3.76], ["Se", 4.32, -1.44, 1.03], ["Se", 1.41, -4.37, 1.02], ["Se", -4.37, 1.44, 1.04], ["Se", -1.45, 4.4, 1.02]], "-1": [["Se", -1.37, 1.41, -1.46], ["Se", 1.37, -1.41, -1.48], ["Se", -1.75, -1.88, 0.58], ["Se", 1.75, 1.95, 0.59], ["Ge", -0.21, -3.0, 1.93], ["Ge", 0.19, 3.02, 1.93], ["Se", -1.33, 1.5, 3.02], ["Se", 1.31, -1.51, 3.07], ["Ge", -2.81, 0.05, -2.75], ["Ge", 2.79, -0.06, -2.79], ["Se", -1.42, -1.46, -3.94], ["Se", 1.39, 1.45, -3.98], ["Se", 4.33, -1.45, 0.78], ["Se", 1.37, -4.38, 0.78], ["Se", -1.4, 4.39, 0.79], ["Se", -4.41, 1.43, 0.79]]}}}, "notes": {"on all the methods": ["Charges from +1 to −1 were calculated, in a supercell of 48 atoms whose images lie 11.6 Å apart. There, at one mean-value k-point, away from Γ, VASP relaxed 31 defect structures with PBEsol, and then, with r²SCAN+rVV10, the best at each charge that the defect held. A relaxation stops, often at its first step in the second functional, once it is predicted to gain under 4 meV more in the first or 8 meV in the second (16 after its first step), and that gain is counted. One that runs out of steps may have up to 50 meV left. The size correction (after Kumagai and Oba) uses a static permittivity of 9.4 to 10.5 by axis. Of the structures in PBEsol, 20 began from random distortions, at charges of +1, 0 and −1. Where PBEsol left other forms near the best there, the lowest few were relaxed in r²SCAN+rVV10 too. Last, three in PBEsol began from the best structure of a nearby charge. That stage found no clearly lower state that is counted.", "Only the nearest neighbours are listed, so longer bonds may be left out.", "Every value leaves out spin–orbit coupling, which in r²SCAN+rVV10 narrows the host's gap by 0.06 eV (4%).", "The host was relaxed with its symmetry kept. On a coarser k-mesh that both codes took, VASP's gap with the supercell's PAW files differs from our DFT code's in HSE06 by +0.000 eV (+0.0%), and in DD-RSH-CAM by −0.019 eV (−0.7%).", "DD-RSH-CAM's share of exact exchange comes from the electronic permittivity in r²SCAN, and wasn't made self-consistent. Fitted to the screening in the random-phase approximation on r²SCAN's bands, its inverse range is 1.19 Å⁻¹.", "The search can still miss a lower structure. In 91 settled defects of a random sample, twelve further random starting structures at each charge that they held lowered the least energy at some Fermi level by over 0.1 eV in 11, in r²SCAN's first supercell. The median of those falls was 0.4 eV (17% of the gap), and the largest 1.9 eV. Counting unstable charges too, 27 of 424 states fell by over 0.1 eV. This record's values include no such further random structures.", "To scale any error here, 0.1 eV is 4.2% of this crystal's gap in HSE06. The tests and other runs of ours that the methods' notes cite mostly used earlier builds of the programs."], "on r²SCAN+rVV10": ["Aligned by the mean electrostatic potential, HSE06's valence-band top lies 0.28 eV below r²SCAN+rVV10's, and its conduction-band bottom 0.29 eV above r²SCAN+rVV10's, whose gap is 1.80 eV with the supercell's settings. Unless it is said below, a deep level stays put while those edges move, so its depth changes by that edge's shift.", "With r²SCAN+rVV10, VASP also relaxed the states that are stable or nearly so in a larger supercell, of 96 atoms whose images lie 15.1 Å apart, and corrected them likewise. That changed their energies by 0.00 eV at +1, −0.01 eV at 0 and −0.04 eV at −1. The results include those changes, while the structures and the relaxation that follows a capture are the first cell's. Any other charge takes the change of the nearest one that was repeated. Counting from the valence-band top, the first cell alone gave (+1/0) at 1.04 eV; (0/−1) at 1.18 eV.", "At a charge of +1, it has 4 Se at 2.36 Å, where Ge had 4 Se at 2.37 Å. At a charge of 0, with one unpaired electron and 70% of the atoms' spin on two Se and one As, it has 4 Se at 2.42 to 2.53 Å, where Ge had 4 Se at 2.37 Å. At a charge of −1, it has 4 Se at 2.45 to 2.69 Å, where Ge had 4 Se at 2.37 Å, and lies 0.5 Å off the site.", "At a charge of 0 the defect can capture an electron from the conduction-band bottom, which frees 1.24 eV. The atoms then move, by 6.2 amu^½ Å in mass-weighted distance, and give 0.45 eV to phonons, so the emission peaks at 0.78 eV. Of that relaxation, 0.06 eV is the correction for the cell's size, mostly for the ions' polarisation beyond it. The motion and its forces are only those within the cell. By the forces that set off that motion, the phonons' mean energy is 20 meV, and so the Huang–Rhys factor is 22. That makes the band 0.23 eV wide at half its height in the cold, and 0.37 eV at 300 K. The two states' parabolas cross 0.34 eV up, which is the classical barrier to capture without light. Any error in HSE06's gap passes into these energies. Stiff modes rule the phonons' mean energy, so the Huang–Rhys factor is a lower bound. In our tests of an earlier version of this method in GaN, emission peaks were 0.15 to 0.9 eV too low, or 4 to 26% of its gap.", "With the Fermi level less than 0.07 eV above the valence-band top, or less than 0.27 eV below the conduction-band bottom, its energy is below zero, so it would form until it had pushed the Fermi level back.", "The charge 0 is stable by only 0.05 eV, which is within this method's error, so it may not be stable at all.", "The chemical potentials rest on energies at 0 K in r²SCAN+rVV10, by our DFT code, of the elements, the host and any competing phases, each relaxed within its symmetry and searched for lower magnetic states in small cells. Those phases were picked from lists of known and predicted crystals by earlier calculations and learned potentials' estimates, so one may have been missed. Unmeasured cells that seem to be only the host with a little of the guest weren't counted."], "on HSE06": ["Our DFT code then relaxed the perfect cell and three of the defect's structures in HSE06, on the same lattice but without dispersion forces. The perfect cell's atoms moved by up to 0.02 Å, which gained 0.05 eV, and the defect's structures were given the same moves beforehand. The valence-band top and the gap of 2.44 eV are HSE06's by our DFT code for the crystal's own cell, whose atoms were relaxed likewise, but on a k-mesh and with its symmetry kept. That widened the gap by 0.07 eV.", "At each structure's end our DFT code searched for a lower electronic state, with the net spin free. The atoms were held in that search, so it can miss a state that is lower only once they have moved. For the states that count it found none more than 0.03 eV lower.", "With r²SCAN+rVV10, VASP also relaxed the states that are stable or nearly so in a larger supercell, of 96 atoms whose images lie 15.1 Å apart, and corrected them likewise. That changed their energies by 0.00 eV at +1, −0.01 eV at 0 and −0.04 eV at −1. HSE06 wasn't run in that cell, and its energies at those charges are given the same changes. Any other charge takes the change of the nearest one that was repeated.", "As the Fermi level rises through the gap, the defect's charge goes from +1 to 0, then −1. (+1/0) lies 1.19 eV above the valence-band top and 1.25 eV below the conduction-band bottom. (0/−1) lies 1.24 eV above the valence-band top and 1.21 eV below the conduction-band bottom.", "Counting from the valence-band top, the study from r²SCAN+rVV10's energies, in HSE06's gap of 2.38 eV on r²SCAN's structure, has (+1/0) at 1.03 eV; (0/−1) at 1.14 eV.", "At a charge of +1, it has 4 Se at 2.35 Å, where Ge had 4 Se at 2.36 Å. At a charge of 0, with one unpaired electron and 55% of the atoms' spin on two Se, it has 4 Se at 2.40 to 2.51 Å, where Ge had 4 Se at 2.36 Å. At a charge of −1, it has 4 Se at 2.43 to 2.67 Å, where Ge had 4 Se at 2.36 Å, and lies 0.5 Å off the site.", "The defect's own relaxation in HSE06 gained 0.01 eV at +1, 0.01 eV at 0 and 0.02 eV at −1.", "At a charge of −1 the defect can capture a hole from the valence-band top, which frees 1.24 eV. The atoms then move, by 6.3 amu^½ Å in mass-weighted distance, and give 0.47 eV to phonons, so the emission peaks at 0.77 eV. Of that relaxation, 0.07 eV is the correction for the cell's size, mostly for the ions' polarisation beyond it. The motion and its forces are only those within the cell. By the forces that set off that motion, the phonons' mean energy is 18 meV, and so the Huang–Rhys factor is 26. That makes the band 0.22 eV wide at half its height in the cold, and 0.37 eV at 300 K. The two states' parabolas cross 0.32 eV up, which is the classical barrier to capture without light. Any error in HSE06's gap passes into these energies. Stiff modes rule the phonons' mean energy, so the Huang–Rhys factor is a lower bound. This hybrid's light, as it's calculated here, wasn't checked against measurement.", "The charge 0 is stable by only 0.03 eV, which is within this method's error, so it may not be stable at all. HSE06 often makes so wide a gap too narrow, by a few tenths of an eV or, in the widest, by over 2 eV, so levels may lie further from one edge or both than is given, and one just inside the true gap may be missed."], "on DD-RSH-CAM": ["Our DFT code then relaxed the perfect cell and three of the defect's structures in DD-RSH-CAM, on the same lattice but without dispersion forces. The perfect cell's atoms moved by up to 0.02 Å, which gained 0.07 eV, and the defect's structures were given the same moves beforehand. The valence-band top and the gap of 2.85 eV are DD-RSH-CAM's by our DFT code for the crystal's own cell, whose atoms were relaxed likewise, but on a k-mesh and with its symmetry kept. That widened the gap by 0.09 eV. DD-RSH-CAM's share of exact exchange falls from 100% at short range to 14% at long range, which is the inverse of the crystal's electronic permittivity, and is half way between at 0.4 Å.", "At each structure's end our DFT code searched for a lower electronic state, with the net spin free. The atoms were held in that search, so it can miss a state that is lower only once they have moved. For the states that count it found none more than 0.03 eV lower.", "With r²SCAN+rVV10, VASP also relaxed the states that are stable or nearly so in a larger supercell, of 96 atoms whose images lie 15.1 Å apart, and corrected them likewise. That changed their energies by 0.00 eV at +1, −0.01 eV at 0 and −0.04 eV at −1. DD-RSH-CAM wasn't run in that cell, and its energies at those charges are given the same changes. Any other charge takes the change of the nearest one that was repeated.", "As the Fermi level rises through the gap, the defect's charge goes from +1 to 0, then −1. (+1/0) lies 1.44 eV above the valence-band top and 1.41 eV below the conduction-band bottom. (0/−1) lies 1.47 eV above the valence-band top and 1.38 eV below the conduction-band bottom.", "Counting from the valence-band top, the study from r²SCAN+rVV10's energies, in HSE06's gap of 2.4 eV, has (+1/0) at 1.03 eV; (0/−1) at 1.14 eV. That puts (+1/0) 1.34 eV and (0/−1) 1.24 eV below HSE06's conduction-band bottom.", "At a charge of +1, it has 4 Se at 2.33 Å, where Ge had 4 Se at 2.36 Å. At a charge of 0, with one unpaired electron and 68% of the atoms' spin on two Se and one As, it has 4 Se at 2.39 to 2.50 Å, where Ge had 4 Se at 2.36 Å. At a charge of −1, it has 4 Se at 2.43 to 2.66 Å, where Ge had 4 Se at 2.36 Å, and lies 0.5 Å off the site.", "The defect's own relaxation in DD-RSH-CAM gained 0.01 eV at +1, 0.01 eV at 0 and 0.02 eV at −1.", "At a charge of 0 the defect can capture a hole from the valence-band top, which frees 1.44 eV. The atoms then move, by 6.2 amu^½ Å in mass-weighted distance, and give 0.67 eV to phonons, so the emission peaks at 0.77 eV. Of that relaxation, 0.05 eV is the correction for the cell's size, mostly for the ions' polarisation beyond it. The motion and its forces are only those within the cell. By the forces that set off that motion, the phonons' mean energy is 18 meV, and so the Huang–Rhys factor is 37. That makes the band 0.26 eV wide at half its height in the cold, and 0.45 eV at 300 K. The two states' parabolas cross 0.22 eV up, which is the classical barrier to capture without light. Any error in DD-RSH-CAM's gap passes into these energies. Stiff modes rule the phonons' mean energy, so the Huang–Rhys factor is a lower bound. This hybrid's light, as it's calculated here, wasn't checked against measurement.", "The charge 0 is stable by only 0.02 eV, which is within this method's error, so it may not be stable at all."]}, "run_times": ["HSE06 single point, with a search for lower states, in our DFT code, 2 runs (48 atoms): 146 to 288 s each on 8 vCPUs (AMD EPYC).", "HSE06 relaxation, with a search for lower states, in our DFT code, 4 runs (48 atoms): 101 to 991 s each on 8 vCPUs (AMD EPYC, Intel Xeon).", "HSE06 band edges of the host in our DFT code (6 atoms): 10 s on 16 vCPUs (AMD EPYC).", "HSE06 relaxation of the host's own cell in our DFT code (6 atoms): 11 s on 8 vCPUs (AMD EPYC).", "HSE06 band edges of the host in our DFT code (6 atoms): 81 s on 8 vCPUs (Intel Xeon).", "DD-RSH-CAM single point, with a search for lower states, in our DFT code, 2 runs (48 atoms): 186 to 196 s each on 8 vCPUs (AMD EPYC, Intel Xeon).", "DD-RSH-CAM relaxation, with a search for lower states, in our DFT code, 4 runs (48 atoms): 168 to 637 s each on 8 vCPUs (AMD EPYC).", "DD-RSH-CAM band edges of the host in our DFT code (6 atoms): 13 s on 16 vCPUs (AMD EPYC).", "DD-RSH-CAM relaxation of the host's own cell in our DFT code (6 atoms): 17 s on 8 vCPUs (AMD EPYC).", "DD-RSH-CAM band edges of the host in our DFT code (6 atoms): 32 s on 8 vCPUs (Intel Xeon).", "HSE06 single point of a reference in our DFT code, 2 runs (2 atoms): 16 to 28 s each on 8 vCPUs (AMD EPYC).", "r²SCAN+rVV10 single point, with a search for lower states, in our DFT code, 4 runs (48 atoms): 47 to 86 s each on 8 vCPUs (AMD EPYC, Intel Xeon).", "r²SCAN+rVV10 single point of a reference in our DFT code, 2 runs (2 atoms): 3 to 7 s each on 8 vCPUs (AMD EPYC, Intel Xeon).", "G₀W₀ of the host in our DFT code (6 atoms): 13 s on 16 vCPUs (AMD EPYC).", "G₀W₀ of a doped supercell in our DFT code, 2 runs (48 atoms): 49 to 62 s each on 16 vCPUs (AMD EPYC)."]}